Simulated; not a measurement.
{"formula": "LiMgVO4", "space_group": "Cmcm", "property": "Seebeck coefficient against doping and temperature", "of": {"carriers": "electrons"}, "method": {"name": "Boltzmann equation at a constant relaxation time, on HSE06's bands with spin–orbit coupling, as our own script fitted them to its levels and r²SCAN's", "program": "The DFT code and BoltzTraP2 26.3.1", "known_error": "In our only tests with gaps over 1 eV in r²SCAN, on three oxides and TiCoSb, whose gaps reach 2.2 eV, it fell short of all 14 measured coefficients, typically by a third."}, "notes": ["BoltzTraP2 interpolated the bands from 121 k-points that symmetry leaves distinct, and misses further points near the edges by about 2 meV.", "Each mass is that of one parabolic band with as many electrons and the same conductivity or Seebeck coefficient.", "The values without an axis are for grains of all orientations side by side.", "While one sign of carrier conducts, the coefficient depends on how the relaxation time changes with energy, and not on its length. The second set of values has scattering in proportion to the density of states, which in doped crystals missed measurements by more, nearly always falling short, and sometimes had the wrong sign.", "Doping only moves the Fermi level in the static crystal's bands, which is crude at 10²¹ per cm³. Phonon drag and polarons are left out, and whether the crystal can be so doped or so heated isn't calculated.", "The remaining notes are on the crystal's structure and ground state.", "In a chromate or an alkali metal's vanadate, the gap in r²SCAN can be too wide, as four were by 15 to 23% in our tests."], "caution": "Some of these results are doubtful; see the notes after them.", "values": {"net_doping_per_cm3": [1e+18, 1e+19, 1e+20, 1e+21], "seebeck_coefficient_microvolt_per_K": {"300 K": [-694, -496, -301, -136], "600 K": [-809, -611, -414, -226], "900 K": [-864, -666, -468, -273]}, "seebeck_coefficient_with_scattering_by_density_of_states_microvolt_per_K": {"300 K": [-626, -428, -235, -67], "600 K": [-725, -527, -330, -141], "900 K": [-789, -591, -393, -198]}, "seebeck_coefficient_by_axis_microvolt_per_K": {"a": {"300 K": [-692, -494, -300, -133], "600 K": [-800, -602, -405, -216], "900 K": [-853, -654, -456, -261]}, "b": {"300 K": [-693, -495, -300, -140], "600 K": [-827, -628, -432, -247], "900 K": [-884, -686, -488, -294]}, "c": {"300 K": [-698, -500, -305, -137], "600 K": [-809, -611, -414, -225], "900 K": [-864, -666, -468, -273]}}, "conductivity_over_relaxation_time_1e18_per_ohm_m_s": {"300 K": [0.006, 0.06, 0.59, 5.3], "600 K": [0.0041, 0.041, 0.41, 3.7], "900 K": [0.0028, 0.028, 0.28, 2.7]}, "conductivity_over_relaxation_time_by_axis_1e18_per_ohm_m_s": {"a": {"300 K": [0.0098, 0.098, 0.97, 8.6], "600 K": [0.0065, 0.065, 0.64, 5.8], "900 K": [0.0042, 0.042, 0.42, 3.9]}, "b": {"300 K": [0.0045, 0.044, 0.44, 3.8], "600 K": [0.0033, 0.033, 0.32, 3.0], "900 K": [0.0025, 0.025, 0.24, 2.4]}, "c": {"300 K": [0.0037, 0.037, 0.37, 3.4], "600 K": [0.0026, 0.026, 0.26, 2.4], "900 K": [0.0018, 0.018, 0.18, 1.7]}}, "fermi_level_above_the_conduction_band_bottom_eV": {"300 K": [-0.14, -0.08, -0.02, 0.06], "600 K": [-0.36, -0.24, -0.12, 0.01], "900 K": [-0.61, -0.43, -0.25, -0.07]}, "conductivity_mass_in_electron_masses": {"300 K": [4.7, 4.7, 4.8, 5.3], "600 K": [6.8, 6.8, 6.9, 7.5], "900 K": [9.9, 10, 10, 11]}, "seebeck_mass_in_electron_masses": {"300 K": [4.7, 4.7, 4.8, 5.3], "600 K": [5.8, 5.8, 5.8, 6.0], "900 K": [5.9, 5.9, 5.9, 5.9]}, "highest_power_factor_over_relaxation_time_1e10_W_per_m_K2_s": {"300 K": 9.7, "600 K": 19, "900 K": 20}, "doping_at_that_power_factor_per_cm3": {"300 K": 1e+21, "600 K": 1e+21, "900 K": 1e+21}, "seebeck_coefficient_at_that_power_factor_microvolt_per_K": {"300 K": -136, "600 K": -226, "900 K": -273}, "gap_of_these_bands_eV": 5.06}, "structure": {"cell": {"a": 5.624, "b": 8.571, "c": 6.216}, "sites": [["Li", "4c", 0, 0.3376, 0.25], ["Mg", "4a", 0, 0, 0], ["V", "4c", 0, 0.6455, 0.25], ["O", "8f", 0, 0.241, 0.5298], ["O", "8g", 0.2448, 0.5199, 0.25]], "relaxed_in": "r²SCAN", "starting_structure": "a measured one from the Crystallography Open Database"}, "ground_state": {"method": "r²SCAN", "program": "dft", "energy_above_hull_meV_per_atom": 0, "magnetic_order": "none"}, "notes_on_the_results": {"notes": ["The bands are r²SCAN's, corrected by a fit to HSE06's own levels at 42 k-points. Near the edges the fit misses a point that is left out of it by about 3 meV, on average.", "The bands have a gap of 5.06 eV, against a gap of 3.80 eV in r²SCAN with spin–orbit coupling.", "Within 0.3 eV of their bottom, the conduction bands have minima at Γ (one valley), at the zone-boundary point k = (0, 0, 0.5) (one valley, 0.12 eV higher), at the zone-boundary point k = (0, 1, 0) (one valley, 0.15 eV higher), at a point near k = (0.62, 0, 0.5) (2 valleys, 0.22 eV higher) and further off at other points. Here k is in the reciprocal axes of the conventional cell. Valleys with a barrier of under 15 meV between them count as one.", "The highest power factor is sought among the dopings of 10¹⁷ to 10²¹ per cm³ that give the coefficient the carriers' own sign, and leave the Fermi level within 0.5 eV of the gap. At 300, 600 and 900 K it is still rising at one of those limits."]}, "run_times": {"this_property": ["r²SCAN+SOC single point with band energies, 3 runs (14 atoms, 60 k-points): from 10 s (bands at 12 k-points) to 17 s (bands at 101 k-points) on 16 vCPUs (AMD EPYC), summing to 41 s.", "Gaussian-process model of a hybrid's correction to the bands, 3 runs: 1 to 2 s each on 4 vCPUs (AMD EPYC), summing to 5 s.", "HSE06+SOC single point with band energies, 2 runs (14 atoms, 36 k-points, light settings): 58 s (bands at 12 k-points) and 61 s (bands at 18 k-points) on 16 vCPUs (AMD EPYC).", "BoltzTraP2, band interpolation and Boltzmann transport (14 atoms, 11 bands, 121 irreducible k-points): 5 s on 4 vCPUs (AMD EPYC).", "BoltzTraP2, band interpolation and search for valleys (14 atoms, 11 bands, 121 irreducible k-points): 3 s on 4 vCPUs (AMD EPYC).", "Together these used 44 vCPU-minutes."]}}